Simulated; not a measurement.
{"formula": "InGaSn6", "space_group": "P4/mmm", "property": "orbital make-up of the electronic states", "method": {"name": "r²SCAN, with Löwdin's projections of the states", "program": "our DFT code", "known_error": "In our tests on 61 crystals, our DFT code and VASP agreed within 0.05 eV on a centre and 1 point on a share nine times in ten, but another choice of orbitals often changes a share by 10 to 60% of itself, and typically moves a centre by 0.1 eV, or by 0.3 for an early metal's d and 0.7 for a metal's p."}, "notes": ["Our DFT code projects the states on free atoms' orbitals, made orthogonal by Löwdin's method, and our own script averages over energy, so counts and shares are approximate.", "A shell's centre is the mean energy of the middle 80% of its filled states, over all its element's atoms, and its marks are the means around their 10% and 90% points. Its count includes its share of the bonds, so a formally empty shell has one too.", "Energies are from the Fermi level, and states are counted down to −17 eV. A shell may have gaps between its marks, so its centre is a mean and needn't be a level. Weight in a distant band can pull a mark far out, and the centre too.", "Densities of states are of both spins, and are converged to about 5%, except beside narrow peaks and in dips. Those at the Fermi level are averaged over about 0.1 eV, so beside a steep edge they take in its tail.", "The rest of the states lies in shells that aren't named, such as most elements' outer s, or in no orbital, as between the atoms.", "These states are calculated without spin–orbit coupling, which would split In 5p and Sn 5p.", "The remaining notes are on the crystal's structure and ground state.", "r²SCAN puts grey tin, the reference for Sn, about 0.1 eV per atom too far below white tin, the metal (against the real difference in Mehl et al., arXiv:2010.07168). So a metal's formation energy can be about 0.1 eV too high for each Sn atom, as our fit to measured intermetallics also finds, with a wide scatter. That changes its energy above the hull only where elemental Sn is a competing phase."], "structure": {"cell": {"a": 5, "c": 8.36}, "sites": [["In", "1a", 0, 0, 0], ["Ga", "1b", 0, 0, 0.5], ["Sn", "1c", 0.5, 0.5, 0], ["Sn", "1d", 0.5, 0.5, 0.5], ["Sn", "4i", 0, 0.5, 0.2584]], "relaxed_in": "r²SCAN", "starting_structure": "a calculated one from the Alexandria database"}, "values": {"filled_shells": {"In 5s": {"electrons_per_atom": 1.4, "centre_eV": -4.46, "lower_mark_eV": -8.6, "upper_mark_eV": -1.0}, "In 5p": {"electrons_per_atom": 1.7, "centre_eV": -4.3, "lower_mark_eV": -9.5, "upper_mark_eV": -0.7}, "Ga 4s": {"electrons_per_atom": 1.6, "centre_eV": -4.95, "lower_mark_eV": -8.8, "upper_mark_eV": -1.2}, "Ga 4p": {"electrons_per_atom": 1.7, "centre_eV": -3.96, "lower_mark_eV": -9.4, "upper_mark_eV": -0.6}, "Sn 5s": {"electrons_per_atom": 1.6, "centre_eV": -6.5, "lower_mark_eV": -10.0, "upper_mark_eV": -1.9}, "Sn 5p": {"electrons_per_atom": 2.3, "centre_eV": -3.33, "lower_mark_eV": -8.4, "upper_mark_eV": -0.6}}, "states_at_the_fermi_level_per_eV_per_atom": 0.49, "mean_states_per_eV_per_atom_in_ranges_from_the_fermi_level": {"−1.5 to 0 eV": 0.48, "−0.3 to 0 eV": 0.48, "0 to 0.3 eV": 0.51, "0 to 1.5 eV": 0.52}, "shares_at_the_fermi_level_percent": {"Sn 5p": 63, "Sn 5s": 13, "Ga 4p": 7, "In 5p": 6, "In 5s": 4, "Ga 4s": 3, "the rest": 3}, "states_at_the_fermi_level_per_eV_per_atom_of_its_element": {"In 5s": 0.17, "In 5p": 0.24, "Ga 4s": 0.11, "Ga 4p": 0.28, "Sn 5s": 0.087, "Sn 5p": 0.42}}, "ground_state": {"method": "r²SCAN", "program": "our DFT code", "energy_above_hull_meV_per_atom": 211, "magnetic_order": "none"}, "notes_on_the_results": {"notes": ["Within 1.5 eV of the Fermi level the density of states, per eV and atom and averaged over about 0.1 eV, is highest (0.59) at the upper end of that range. Within 1.5 eV of the Fermi level it is lowest (0.44) at the lower end of that range."]}, "run_times": {"this_property": ["Our DFT code, r²SCAN single point with density of states (8 atoms, 245 k-points, 1,352-point k-mesh for the density of states): 11 s on 16 vCPUs (AMD EPYC)."]}}